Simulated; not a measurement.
{"formula": "CuMn2(AsO4)2", "space_group": "P-1", "property": "magnetic ground state among collinear orders", "method": {"name": "r²SCAN+U (U = 1.7 eV on Mn)", "program": "dft", "known_error": "On oxides and halides with a U in our tests, it told rightly whether a magnet has a net moment or is an antiferromagnet in 158 of 184, missed measured ordered moments by 0.3 μB on average, and gave an order to 10 of 11 that really have none. Its competing phases and elements may have used any of our builds. Put on one zero, their energies agreed within 0.13 meV per atom in nine of ten, but about one magnetic run in fifty ended in another state."}, "notes": ["The moments are spins alone, and a site's is that within a sphere whose radius is about 0.4 of its atom's shortest bond.", "A label such as O2 counts that element's sites, in the structure's order."], "caution": "Some of these results are doubtful; see the notes after them.", "structure": {"cell": {"a": 5.063, "b": 5.498, "c": 6.803, "alpha": 69.66, "beta": 86.63, "gamma": 69.14}, "sites": [["Cu", "1a", 0, 0, 0], ["Mn", "2i", 0.2723, 0.2435, 0.3099], ["As", "2i", 0.3705, 0.3478, 0.778], ["O", "2i", 0.1563, 0.6753, 0.6583], ["O", "2i", 0.2329, 0.2063, 0.0074], ["O", "2i", 0.3068, 0.6476, 0.1635], ["O", "2i", 0.4007, 0.152, 0.6279]], "relaxed_in": "r²SCAN+U (U = 1.7 eV on Mn)", "starting_structure": "a calculated one from the Open Quantum Materials Database"}, "values": {"magnetic_order": "antiferromagnetic", "kind_of_order_is_decided_in_this_method": true, "net_moment_μB_per_formula_unit": 0.0, "site_moments_μB": {"Cu": [0.65, -0.65], "Mn": [4.14, -4.14], "O2": [0.04, -0.04], "O3": [0.05, -0.05]}, "list_of_orders": [{"order": "the ground state's order (spins opposed in all of the Mn–Mn pairs at 3.27 Å, all of the Cu–Mn pairs at 3.42 Å, all at 3.71 Å and all at 4.21 Å)", "energy_meV_per_magnetic_atom": -33}, {"order": "Cu opposed to Mn (spins opposed in none of the Mn–Mn pairs at 3.27 Å, all of the Cu–Mn pairs at 3.42 Å, all at 3.71 Å and all at 4.21 Å)", "energy_meV_per_magnetic_atom": -32}, {"order": "spins opposed in none of the Mn–Mn pairs at 3.27 Å, all of the Cu–Mn pairs at 3.42 Å, all at 3.71 Å and none at 4.21 Å", "energy_meV_per_magnetic_atom": -28}, {"order": "parallel spins", "energy_meV_per_magnetic_atom": 0}]}, "ground_state": {"method": "r²SCAN+U", "program": "dft", "energy_above_hull_meV_per_atom": 0}, "notes_on_the_results": {"notes": ["By their coarse meshes of k-points, the list's energies can be several meV off.", "Spins are opposed in all of the Mn–Mn pairs at 3.27 Å and in all of the Cu–Mn pairs at 3.43 Å. The spins form alternating (001) layers, 2.0 to 2.4 Å apart.", "This is the lowest state found from 24 collinear starts. The list's distances and energies, per Cu or Mn atom, are from rougher runs with fewer k-points, on the structure relaxed from parallel spins. With the two compared states relaxed and with the full k-points, this state lies 35 meV per Cu or Mn atom below parallel spins. The list leaves out further states, from −27 up.", "The crystal has moments on Cu, which has no U, and in our tests on such compounds the gap in r²SCAN+U was typically a third of HSE06's."]}}